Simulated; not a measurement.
{"formula": "Ni2CuAl", "space_group": "I4/mmm", "property": "relaxed structure and formation energy", "method": {"name": "r²SCAN", "program": "dft", "known_error": "On alloys and other crystals with few anions or none in our tests, it missed measured formation enthalpies by 0.05 eV per atom and volumes by 1.5% on average. Its competing phases and elements may have used any of our builds. Put on one zero, their energies agreed within 0.13 meV per atom in nine of ten, but about one magnetic run in fifty ended in another state."}, "notes": ["A learned potential took the relaxation's first steps, and DFT finished it. No distortion of lower symmetry was looked for, except any that an order of spins or orbitals brings, so the crystal may be unstable against one.", "The hull is built from a list of measured and predicted phases of these elements, in the same method. Most of those were relaxed by a learned potential and then loosely by DFT, which in a few left the potential's cell as it was.", "In our tests the cohesive energies of 22 transition metals missed by 0.4 eV per atom on average, and a compound carries its elements' errors in proportion.", "The states at the Fermi level are averaged over about 0.1 eV.", "The formation energy is relative to ferromagnetic fcc Ni, fcc Cu and fcc Al."], "structure": {"cell": {"a": 3.734, "c": 6.455}, "sites": [["Ni", "4d", 0, 0.5, 0.25], ["Cu", "2a", 0, 0, 0], ["Al", "2b", 0, 0, 0.5]], "relaxed_in": "r²SCAN", "before_relaxation": {"source": "a calculated one from the Alexandria database", "space_group": "I4/mmm", "cell": {"a": 3.759, "c": 6.587}, "sites": [["Ni", "4d", 0, 0.5, 0.25], ["Cu", "2a", 0, 0, 0], ["Al", "2b", 0, 0, 0.5]]}}, "values": {"formation_energy_eV_per_atom": -0.379, "energy_above_hull_meV_per_atom": 8, "cohesive_energy_eV_per_atom": 4.58, "band_gap_eV": 0.0, "states_at_fermi_level_per_eV_per_atom": 0.29, "unenhanced_sommerfeld_coefficient_mJ_per_K2_per_mol_of_atoms": 0.69, "density_g_per_cm3": 7.67, "volume_Å3_per_atom": 11.25, "magnetic_order": "none", "dimensions_of_bonding": 3, "is_polar": false, "nearest_neighbours_Å": {"Ni–Al": 2.47, "Ni–Cu": 2.47}, "neighbours": {"Ni": "4 Cu at 2.47 Å, 4 Al at 2.47 Å and 4 Ni at 2.64 Å [cuboctahedron]", "Cu": "8 Ni at 2.47 Å and 4 Al at 2.64 Å [cuboctahedron]", "Al": "8 Ni at 2.47 Å and 4 Cu at 2.64 Å [cuboctahedron]"}, "shortest_distances_of_other_pairs_Å": {"Cu–Cu": 3.73, "Al–Al": 3.73}, "lowest_mixture_of_other_formulas": [{"formula": "Ni2Al", "space_group": "Pmma", "share_of_atoms": 0.75, "formation_energy_eV_per_atom": -0.515, "structure_is_by_analogy": true}, {"formula": "Cu", "share_of_atoms": 0.25}], "energy_above_that_mixture_meV_per_atom": 7}, "measured": ["Measured on Ni2CuAl (alloy, Pm-3m): formation enthalpy -155.6 kJ/mol, or -0.4032 eV/atom (high-temperature direct reaction calorimetry).", "Measured on Ni2CuAl (alloy, Pm-3m): formation enthalpy -155.6 kJ/mol (high-temperature direct reaction calorimetry)."], "notes_on_the_results": {"notes": ["The crystal lies 8 meV per atom above another structure of this formula, one built by analogy with a form of Pt₂CuAl, in space group P4/mmm. That structure has a formation energy of −0.387 eV per atom and 11.2 Å³ per atom, and is listed with 4 atoms in its primitive cell. On its own mesh of k-points, that structure's gap is zero in r²SCAN.", "No lower state came from starting with parallel spins."]}, "run_times": {"relaxation_and_ground_state": ["The learned potential PET-OMat, first guess at the structure, which DFT may not use (4 atoms): 9 s on 4 vCPUs (AMD EPYC).", "r²SCAN single point, 4 runs (4 atoms): from 5 s (200 k-points, spin-polarised) to 9 s (800 k-points, spin-polarised, light settings) on 4 vCPUs (AMD EPYC), summing to 28 s.", "r²SCAN relaxation (4 atoms, 800 k-points, 6 steps): 11 s on 4 vCPUs (AMD EPYC).", "r²SCAN relaxation (4 atoms, 4,800 k-points, 6 steps): 10 s on 16 vCPUs (AMD EPYC).", "r²SCAN single point with band energies (4 atoms, 972 k-points, bands at 392 k-points): 11 s on 4 vCPUs (AMD EPYC).", "Together these used 6.6 vCPU-minutes."]}}